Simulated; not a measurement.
{"material": "monolayer MoTe₂ on Ti(10-11)", "family": "contacts to monolayer semiconductors", "design": {"channel": "MoTe2", "contact": "Ti", "face": "(10-11)"}, "system": "monolayer MoTe₂ on Ti(10-11)", "channel": "MoTe₂", "contact": "Ti", "contact_structure": "hcp", "contact_face": "(10-11)", "method": "One unstrained sheet on a slab of the contact, relaxed in r²SCAN+rVV10 by our DFT code, with 0.1 eV of Gaussian smearing, from a structure that the learned potential PET-MAD had chosen and relaxed. The free sheet's HSE06 band edges, with spin–orbit shifts from r²SCAN in VASP, are placed by the electrostatic potential at the sheet's innermost atoms. The values are the cells' weighted mean.", "check_against_measurements": {"summary": "Against published spectra of 18 monolayers on clean conductors (such as those of Bruix et al.), hole barriers were 0.20 eV off (root mean square, and 0.64 at worst), and the change from one channel to another 0.13 eV off, while three monolayer transistors' electron barriers (Xing et al. and Liu et al.) were 0.16 to 0.63 eV under the calculated ones. The change from one contact to another is much less sure: in those spectra it was 0.23 eV off, no better than predicting no change (0.20), and in devices, mostly of thicker flakes that were calculated as one sheet, it was 0.34 eV off against 0.42, a gain that rests on one laboratory's series, with only 5 of 14 large calculated changes measured at half their size or more. One more measured contact gave no result, as its relaxation didn't settle. A later comparison, with one spectrum each of MoSSe, WSSe, PtTe₂, phosphorene, arsenene and PbI₂ (such as that of Sakano et al.), was worse: their hole barriers were 0.38 eV off (0.73 for phosphorene), and a change of channel 0.41 eV, against 0.73 for predicting none. Beyond those, only the dichalcogenides of Mo and W, PtSe₂, InSe and GaSe were compared. The other properties, the metallic compounds and most of the other contacts weren't.", "properties": {"electron barrier": {"bar": "missed, with an error of 0.23 eV in a change of contact in spectra, against 0.20 for predicting no change, though it met the bar in devices and, over all the spectra, for a change of channel", "least_change_taken_as_resolved": "0.45 eV"}, "hole barrier": {"bar": "missed, with an error of 0.23 eV in a change of contact in spectra, against 0.20 for predicting no change, though it met the bar in devices and, over all the spectra, for a change of channel", "least_change_taken_as_resolved": "0.45 eV"}}, "failed": {"a barrier's change between two contacts, against spectra": "an error in a change of 0.23 eV, against a bar of 0.40 and 0.20 for predicting no change, though it beat that against devices"}}, "limits": "This is an ideal, clean and static contact to an undoped sheet, unlike a metal that is evaporated straight onto one. The free sheet's edges are moved rigidly, which leaves out the contact's screening of the gap and the mixing of their states. Barriers read from transistors can be far lower. Only pure Fe, Co and Ni have spin, and no charge density wave is looked for, though a contact's free top layer can relax into one. The sheet can shift one thin slab's work function by up to about 0.3 eV.", "caution": "Some of these results are doubtful; see the notes after them.", "definitions": "The electron barrier is the sheet's conduction edge less the Fermi level, and the hole barrier the Fermi level less its valence edge. The spacing is between the two facing planes of atoms. The work of separation parts the two without letting either relax.", "free_sheet": {"structure": "2H", "lattice_A": [3.539, 3.539], "ionisation_energy_eV": 5.079, "electron_affinity_eV": 3.703}, "values": {"electron_barrier_eV": 0.647, "hole_barrier_eV": 0.729, "work_function_of_slab_underside_eV": 4.065, "vacuum_level_change_on_adding_sheet_eV": 0.237, "rigid_work_of_separation_J_per_m2": 1.794, "spacing_between_outer_planes_A": 2.366}, "cells": [{"contact_thickness": "8 planes", "contact_strains": [0.038, -0.0228], "area_A2": 140.99, "weight": 0.5, "values": {"electron_barrier_eV": 0.644, "hole_barrier_eV": 0.732, "work_function_of_slab_underside_eV": 4.073, "vacuum_level_change_on_adding_sheet_eV": 0.227, "rigid_work_of_separation_J_per_m2": 1.785, "spacing_between_outer_planes_A": 2.37}, "largest_force_eV_per_A": 0.035, "structure_from_learned_potential": {"cell_A": [[-1.769, 9.194, 0.0], [-14.155, -6.129, 0.0], [0.0, 0.0, 26.931]], "symbols": ["Mo", "Te", "Te", "Mo", "Te", "Te", "Mo", "Te", "Te", "Mo", "Te", "Te", "Mo", "Te", "Te", "Mo", "Te", "Te", "Mo", "Te", "Te", "Mo", "Te", "Te", "Mo", "Te", "Te", "Mo", "Te", "Te", "Mo", "Te", "Te", "Mo", "Te", "Te", "Mo", "Te", "Te", "Ti", "Ti", "Ti", "Ti", "Ti", "Ti", "Ti", "Ti", "Ti", "Ti", "Ti", "Ti", "Ti", "Ti", "Ti", "Ti", "Ti", "Ti", "Ti", "Ti", "Ti", "Ti", "Ti", "Ti", "Ti", "Ti", "Ti", "Ti", "Ti", "Ti", "Ti", "Ti", "Ti", "Ti", "Ti", "Ti", "Ti", "Ti", "Ti", "Ti", "Ti", "Ti", "Ti", "Ti", "Ti", "Ti", "Ti", "Ti", "Ti", "Ti", "Ti", "Ti", "Ti", "Ti", "Ti", "Ti", "Ti", "Ti", "Ti", "Ti", "Ti", "Ti", "Ti", "Ti", "Ti", "Ti", "Ti", "Ti", "Ti", "Ti", "Ti", "Ti"], "positions_A": [[-27.931, 0.415, 18.052], [-28.04, 2.646, 19.715], [-27.976, 2.646, 16.473], [-29.935, 3.79, 17.983], [-29.802, 5.737, 19.865], [-29.715, 5.692, 16.004], [-24.639, 0.687, 18.049], [-24.428, 2.657, 19.907], [-24.529, 2.643, 16.123], [-26.071, 3.733, 18.094], [-26.239, 5.786, 19.835], [-26.257, 5.772, 16.283], [-28.1, 6.803, 18.032], [-28.013, 8.758, 19.931], [-28.028, 8.767, 16.086], [-22.731, 3.519, 17.978], [-22.56, 5.712, 19.631], [-22.678, 5.683, 16.204], [-24.467, 6.725, 18.028], [-24.404, 8.865, 19.69], [-24.503, 8.864, 16.322], [-19.327, 3.812, 17.877], [-19.176, 5.75, 19.725], [-19.106, 5.73, 15.845], [-20.734, 6.864, 17.824], [-20.878, 8.763, 19.727], [-20.98, 8.866, 15.748], [-22.511, 9.858, 17.91], [-22.645, 11.838, 19.744], [-22.745, 11.849, 16.035], [-15.428, 3.658, 17.931], [-15.74, 5.709, 19.711], [-15.661, 5.748, 16.215], [-17.549, 6.857, 17.901], [-17.439, 8.797, 19.778], [-17.302, 8.806, 15.94], [-19.151, 9.551, 17.844], [-19.19, 11.803, 19.516], [-19.18, 11.858, 16.245], [-3.024, 6.933, 14.039], [-9.584, 4.745, 13.878], [-4.138, 4.126, 13.721], [-10.655, 2.043, 13.699], [-5.299, 1.322, 13.805], [0.134, 0.429, 14.076], [-11.776, -0.551, 13.746], [-6.639, -1.617, 13.866], [-12.859, -3.144, 13.72], [-3.836, -1.409, 13.451], [-10.16, -3.086, 13.369], [-6.785, 5.099, 13.46], [-13.137, 3.392, 13.394], [-7.864, 2.381, 13.508], [-2.508, 1.205, 13.454], [-14.386, 0.719, 13.496], [-9.027, -0.361, 13.404], [-1.338, 3.986, 13.608], [-3.45, 8.383, 11.688], [-8.168, -2.514, 11.688], [-4.629, 5.659, 11.688], [-11.117, 3.956, 11.688], [-5.809, 2.934, 11.688], [-0.5, 1.913, 11.688], [-12.296, 1.232, 11.688], [-6.988, 0.21, 11.688], [-13.476, -1.492, 11.688], [-4.221, 0.472, 11.323], [-10.709, -1.23, 11.323], [-5.401, -2.252, 11.323], [-11.888, -3.954, 11.323], [-8.35, 4.218, 11.323], [-3.041, 3.196, 11.323], [-14.837, 2.515, 11.323], [-9.529, 1.494, 11.323], [-1.862, 5.921, 11.323], [-2.181, 1.102, 9.459], [-8.668, -0.601, 9.459], [-5.13, 7.572, 9.459], [-9.848, -3.325, 9.459], [-6.309, 4.847, 9.459], [-1.001, 3.826, 9.459], [-12.797, 3.145, 9.459], [-7.489, 2.123, 9.459], [-13.976, 0.42, 9.459], [-4.722, 2.385, 9.028], [-11.209, 0.683, 9.028], [-5.901, -0.339, 9.028], [-12.389, -2.042, 9.028], [-7.081, -3.063, 9.028], [-3.542, 5.109, 9.028], [-13.568, -4.766, 9.028], [-10.03, 3.407, 9.028], [-2.362, 7.834, 9.028], [-2.681, 3.014, 7.368], [-9.169, 1.312, 7.368], [-3.861, 0.29, 7.368], [-10.348, -1.412, 7.368], [-6.81, 6.76, 7.368], [-1.502, 5.739, 7.368], [-11.528, -4.136, 7.368], [-7.989, 4.036, 7.368], [-14.477, 2.333, 7.368], [-5.222, 4.298, 7.0], [-11.71, 2.596, 7.0], [-6.402, 1.574, 7.0], [-12.889, -0.129, 7.0], [-7.581, -1.15, 7.0], [-4.042, 7.022, 7.0], [-14.069, -2.853, 7.0], [-10.53, 5.32, 7.0], [-1.093, 0.552, 7.0]]}, "structure_after_dft": {"cell_A": [[-1.769, 9.194, 0.0], [-14.155, -6.129, 0.0], [0.0, 0.0, 26.931]], "symbols": ["Mo", "Te", "Te", "Mo", "Te", "Te", "Mo", "Te", "Te", "Mo", "Te", "Te", "Mo", "Te", "Te", "Mo", "Te", "Te", "Mo", "Te", "Te", "Mo", "Te", "Te", "Mo", "Te", "Te", "Mo", "Te", "Te", "Mo", "Te", "Te", "Mo", "Te", "Te", "Mo", "Te", "Te", "Ti", "Ti", "Ti", "Ti", "Ti", "Ti", "Ti", "Ti", "Ti", "Ti", "Ti", "Ti", "Ti", "Ti", "Ti", "Ti", "Ti", "Ti", "Ti", "Ti", "Ti", "Ti", "Ti", "Ti", "Ti", "Ti", "Ti", "Ti", "Ti", "Ti", "Ti", "Ti", "Ti", "Ti", "Ti", "Ti", "Ti", "Ti", "Ti", "Ti", "Ti", "Ti", "Ti", "Ti", "Ti", "Ti", "Ti", "Ti", "Ti", "Ti", "Ti", "Ti", "Ti", "Ti", "Ti", "Ti", "Ti", "Ti", "Ti", "Ti", "Ti", "Ti", "Ti", "Ti", "Ti", "Ti", "Ti", "Ti", "Ti", "Ti", "Ti", "Ti"], "positions_A": [[-27.861, 0.659, 18.15], [-27.984, 2.786, 19.847], [-27.893, 2.765, 16.413], [-29.77, 3.886, 18.021], [-29.719, 5.798, 19.939], [-29.654, 5.84, 16.102], [-24.48, 0.763, 18.13], [-24.369, 2.761, 19.957], [-24.471, 2.722, 16.201], [-26.079, 3.778, 18.145], [-26.151, 5.869, 19.868], [-26.208, 5.855, 16.322], [-28.02, 6.879, 18.112], [-27.927, 8.873, 19.974], [-27.951, 8.899, 16.24], [-22.689, 3.625, 18.021], [-22.525, 5.794, 19.682], [-22.658, 5.727, 16.173], [-24.386, 6.834, 18.033], [-24.347, 8.892, 19.785], [-24.494, 8.912, 16.256], [-19.208, 3.813, 17.926], [-19.11, 5.782, 19.751], [-19.003, 5.766, 15.977], [-20.719, 6.842, 17.86], [-20.843, 8.815, 19.708], [-20.991, 8.883, 15.785], [-22.572, 9.882, 17.932], [-22.602, 11.885, 19.767], [-22.678, 11.897, 16.103], [-15.398, 3.683, 18.027], [-15.636, 5.778, 19.79], [-15.505, 5.808, 16.347], [-17.428, 6.886, 17.966], [-17.361, 8.886, 19.772], [-17.221, 8.844, 16.014], [-19.091, 9.676, 17.875], [-19.135, 11.848, 19.613], [-19.068, 11.906, 16.232], [-3.06, 6.774, 14.04], [-9.54, 4.73, 13.834], [-4.253, 3.888, 13.747], [-10.666, 1.997, 13.74], [-5.395, 1.133, 13.779], [-0.036, 0.178, 13.822], [-11.825, -0.682, 13.701], [-6.592, -1.684, 13.803], [-12.989, -3.311, 13.706], [-3.835, -1.296, 13.446], [-10.232, -3.068, 13.438], [-6.756, 5.144, 13.458], [-13.187, 3.384, 13.397], [-7.885, 2.418, 13.481], [-2.617, 1.396, 13.432], [-14.418, 0.737, 13.465], [-9.042, -0.349, 13.425], [-1.467, 4.161, 13.518], [-3.45, 8.383, 11.652], [-8.168, -2.514, 11.652], [-4.629, 5.659, 11.652], [-11.117, 3.956, 11.652], [-5.809, 2.934, 11.652], [-0.5, 1.913, 11.652], [-12.296, 1.232, 11.652], [-6.988, 0.21, 11.652], [-13.476, -1.492, 11.652], [-4.221, 0.472, 11.287], [-10.709, -1.23, 11.287], [-5.401, -2.252, 11.287], [-11.888, -3.954, 11.287], [-8.35, 4.218, 11.287], [-3.041, 3.196, 11.287], [-14.837, 2.515, 11.287], [-9.529, 1.494, 11.287], [-1.862, 5.921, 11.287], [-2.181, 1.102, 9.417], [-8.668, -0.601, 9.417], [-5.13, 7.572, 9.417], [-9.848, -3.325, 9.417], [-6.309, 4.847, 9.417], [-1.001, 3.826, 9.417], [-12.797, 3.145, 9.417], [-7.489, 2.123, 9.417], [-13.976, 0.42, 9.417], [-4.722, 2.385, 9.053], [-11.209, 0.683, 9.053], [-5.901, -0.339, 9.053], [-12.389, -2.042, 9.053], [-7.081, -3.063, 9.053], [-3.542, 5.109, 9.053], [-13.568, -4.766, 9.053], [-10.03, 3.407, 9.053], [-2.362, 7.834, 9.053], [-2.681, 3.014, 7.323], [-9.169, 1.312, 7.323], [-3.861, 0.29, 7.323], [-10.348, -1.412, 7.323], [-6.81, 6.76, 7.323], [-1.502, 5.739, 7.323], [-11.528, -4.136, 7.323], [-7.989, 4.036, 7.323], [-14.477, 2.333, 7.323], [-5.222, 4.298, 6.954], [-11.71, 2.596, 6.954], [-6.402, 1.574, 6.954], [-12.889, -0.129, 6.954], [-7.581, -1.15, 6.954], [-4.042, 7.022, 6.954], [-14.069, -2.853, 6.954], [-10.53, 5.32, 6.954], [-1.093, 0.552, 6.954]]}}, {"contact_thickness": "10 planes", "contact_strains": [0.038, -0.0228], "area_A2": 140.99, "weight": 0.5, "values": {"electron_barrier_eV": 0.65, "hole_barrier_eV": 0.725, "work_function_of_slab_underside_eV": 4.058, "vacuum_level_change_on_adding_sheet_eV": 0.247, "rigid_work_of_separation_J_per_m2": 1.804, "spacing_between_outer_planes_A": 2.363}, "largest_force_eV_per_A": 0.035, "structure_from_learned_potential": {"cell_A": [[-1.769, 9.194, 0.0], [-14.155, -6.129, 0.0], [0.0, 0.0, 29.142]], "symbols": ["Mo", "Te", "Te", "Mo", "Te", "Te", "Mo", "Te", "Te", "Mo", "Te", "Te", "Mo", "Te", "Te", "Mo", "Te", "Te", "Mo", "Te", "Te", "Mo", "Te", "Te", "Mo", "Te", "Te", "Mo", "Te", "Te", "Mo", "Te", "Te", "Mo", "Te", "Te", "Mo", "Te", "Te", "Ti", "Ti", "Ti", "Ti", "Ti", "Ti", "Ti", "Ti", "Ti", "Ti", "Ti", "Ti", "Ti", "Ti", "Ti", "Ti", "Ti", "Ti", "Ti", "Ti", "Ti", "Ti", "Ti", "Ti", "Ti", "Ti", "Ti", "Ti", "Ti", "Ti", "Ti", "Ti", "Ti", "Ti", "Ti", "Ti", "Ti", "Ti", "Ti", "Ti", "Ti", "Ti", "Ti", "Ti", "Ti", "Ti", "Ti", "Ti", "Ti", "Ti", "Ti", "Ti", "Ti", "Ti", "Ti", "Ti", "Ti", "Ti", "Ti", "Ti", "Ti", "Ti", "Ti", "Ti", "Ti", "Ti", "Ti", "Ti", "Ti", "Ti", "Ti", "Ti", "Ti", "Ti", "Ti", "Ti", "Ti", "Ti", "Ti", "Ti", "Ti", "Ti", "Ti", "Ti", "Ti", "Ti", "Ti", "Ti", "Ti", "Ti"], "positions_A": [[-13.823, 4.693, 20.243], [-13.756, 6.833, 21.903], [-13.858, 6.828, 18.532], [-15.76, 7.846, 20.262], [-15.552, 9.818, 22.119], [-15.652, 9.802, 18.338], [-10.087, 4.835, 20.032], [-10.234, 6.734, 21.934], [-10.335, 6.834, 17.953], [-11.867, 7.828, 20.117], [-11.996, 9.807, 21.952], [-12.102, 9.818, 18.239], [-13.853, 10.679, 20.19], [-13.682, 12.874, 21.841], [-13.803, 12.844, 18.418], [-8.512, 7.525, 20.047], [-8.548, 9.777, 21.718], [-8.54, 9.834, 18.442], [-10.454, 10.979, 20.081], [-10.3, 12.913, 21.934], [-10.238, 12.897, 18.041], [-5.137, 7.89, 20.19], [-5.01, 9.838, 22.071], [-4.912, 9.792, 18.216], [-6.556, 10.824, 20.135], [-6.868, 12.877, 21.912], [-6.785, 12.918, 18.422], [-8.683, 14.022, 20.102], [-8.57, 15.96, 21.981], [-8.431, 15.976, 18.146], [-1.273, 7.826, 20.307], [-1.441, 9.88, 22.048], [-1.456, 9.867, 18.496], [-3.3, 10.9, 20.244], [-3.214, 12.856, 22.142], [-3.224, 12.864, 18.302], [-4.896, 13.713, 20.262], [-5.014, 15.939, 21.926], [-4.947, 15.94, 18.68], [-2.906, 6.611, 15.954], [-9.419, 5.167, 15.921], [-3.98, 4.03, 15.931], [-10.582, 2.357, 16.014], [-5.134, 1.479, 16.292], [-0.022, 0.01, 15.912], [-11.93, -0.588, 16.078], [-6.535, -1.219, 16.241], [-13.103, -3.42, 16.089], [-3.746, -1.334, 15.707], [-10.308, -3.082, 15.684], [-6.615, 4.981, 15.853], [-13.154, 3.396, 15.727], [-7.784, 2.192, 15.691], [-2.501, 1.341, 15.602], [-14.317, 0.654, 15.62], [-9.128, -0.405, 15.669], [-1.289, 4.057, 15.584], [-3.45, 8.383, 13.887], [-8.168, -2.514, 13.887], [-4.629, 5.659, 13.887], [-11.117, 3.956, 13.887], [-5.809, 2.934, 13.887], [-0.5, 1.913, 13.887], [-12.296, 1.232, 13.887], [-6.988, 0.21, 13.887], [-13.476, -1.492, 13.887], [-4.221, 0.472, 13.536], [-10.709, -1.23, 13.536], [-5.401, -2.252, 13.536], [-11.888, -3.954, 13.536], [-8.35, 4.218, 13.536], [-3.041, 3.196, 13.536], [-14.837, 2.515, 13.536], [-9.529, 1.494, 13.536], [-1.862, 5.921, 13.536], [-2.181, 1.102, 11.688], [-8.668, -0.601, 11.688], [-5.13, 7.572, 11.688], [-9.848, -3.325, 11.688], [-6.309, 4.847, 11.688], [-1.001, 3.826, 11.688], [-12.797, 3.145, 11.688], [-7.489, 2.123, 11.688], [-13.976, 0.42, 11.688], [-4.722, 2.385, 11.277], [-11.209, 0.683, 11.277], [-5.901, -0.339, 11.277], [-12.389, -2.042, 11.277], [-7.081, -3.063, 11.277], [-3.542, 5.109, 11.277], [-13.568, -4.766, 11.277], [-10.03, 3.407, 11.277], [-2.362, 7.834, 11.277], [-2.681, 3.014, 9.464], [-9.169, 1.312, 9.464], [-3.861, 0.29, 9.464], [-10.348, -1.412, 9.464], [-6.81, 6.76, 9.464], [-1.502, 5.739, 9.464], [-11.528, -4.136, 9.464], [-7.989, 4.036, 9.464], [-14.477, 2.333, 9.464], [-5.222, 4.298, 9.026], [-11.71, 2.596, 9.026], [-6.402, 1.574, 9.026], [-12.889, -0.129, 9.026], [-7.581, -1.15, 9.026], [-4.042, 7.022, 9.026], [-14.069, -2.853, 9.026], [-10.53, 5.32, 9.026], [-1.093, 0.552, 9.026], [-3.182, 4.927, 7.37], [-9.669, 3.225, 7.37], [-4.361, 2.203, 7.37], [-10.849, 0.501, 7.37], [-5.541, -0.521, 7.37], [-2.002, 7.652, 7.37], [-12.028, -2.224, 7.37], [-8.49, 5.949, 7.37], [-13.208, -4.948, 7.37], [-5.722, 6.211, 7.0], [-12.21, 4.508, 7.0], [-6.902, 3.487, 7.0], [-13.39, 1.784, 7.0], [-8.082, 0.763, 7.0], [-2.774, -0.259, 7.0], [-14.569, -0.94, 7.0], [-9.261, -1.962, 7.0], [-1.594, 2.465, 7.0]]}, "structure_after_dft": {"cell_A": [[-1.769, 9.194, 0.0], [-14.155, -6.129, 0.0], [0.0, 0.0, 29.142]], "symbols": ["Mo", "Te", "Te", "Mo", "Te", "Te", "Mo", "Te", "Te", "Mo", "Te", "Te", "Mo", "Te", "Te", "Mo", "Te", "Te", "Mo", "Te", "Te", "Mo", "Te", "Te", "Mo", "Te", "Te", "Mo", "Te", "Te", "Mo", "Te", "Te", "Mo", "Te", "Te", "Mo", "Te", "Te", "Ti", "Ti", "Ti", "Ti", "Ti", "Ti", "Ti", "Ti", "Ti", "Ti", "Ti", "Ti", "Ti", "Ti", "Ti", "Ti", "Ti", "Ti", "Ti", "Ti", "Ti", "Ti", "Ti", "Ti", "Ti", "Ti", "Ti", "Ti", "Ti", "Ti", "Ti", "Ti", "Ti", "Ti", "Ti", "Ti", "Ti", "Ti", "Ti", "Ti", "Ti", "Ti", "Ti", "Ti", "Ti", "Ti", "Ti", "Ti", "Ti", "Ti", "Ti", "Ti", "Ti", "Ti", "Ti", "Ti", "Ti", "Ti", "Ti", "Ti", "Ti", "Ti", "Ti", "Ti", "Ti", "Ti", "Ti", "Ti", "Ti", "Ti", "Ti", "Ti", "Ti", "Ti", "Ti", "Ti", "Ti", "Ti", "Ti", "Ti", "Ti", "Ti", "Ti", "Ti", "Ti", "Ti", "Ti", "Ti", "Ti", "Ti"], "positions_A": [[-13.776, 4.791, 20.248], [-13.746, 6.853, 21.996], [-13.892, 6.875, 18.48], [-15.651, 7.925, 20.344], [-15.535, 9.917, 22.178], [-15.634, 9.88, 18.412], [-10.107, 4.818, 20.07], [-10.238, 6.778, 21.928], [-10.396, 6.854, 17.974], [-11.964, 7.847, 20.147], [-12.0, 9.844, 21.986], [-12.08, 9.856, 18.321], [-13.856, 10.778, 20.24], [-13.682, 12.953, 21.894], [-13.818, 12.883, 18.389], [-8.49, 7.623, 20.088], [-8.526, 9.811, 21.817], [-8.46, 9.864, 18.456], [-10.386, 10.962, 20.139], [-10.274, 12.935, 21.96], [-10.163, 12.919, 18.185], [-5.01, 7.979, 20.234], [-4.954, 9.884, 22.161], [-4.889, 9.926, 18.307], [-6.541, 10.831, 20.239], [-6.803, 12.932, 21.996], [-6.672, 12.96, 18.567], [-8.602, 14.05, 20.176], [-8.525, 16.042, 21.987], [-8.382, 15.998, 18.222], [-1.314, 7.866, 20.358], [-1.391, 9.958, 22.081], [-1.448, 9.945, 18.539], [-3.264, 10.968, 20.325], [-3.165, 12.958, 22.193], [-3.188, 12.989, 18.448], [-4.86, 13.93, 20.361], [-4.992, 16.062, 22.055], [-4.902, 16.042, 18.632], [-2.97, 6.465, 15.919], [-9.558, 4.915, 15.957], [-4.134, 3.844, 15.927], [-10.697, 2.159, 15.997], [-5.338, 1.204, 16.054], [-0.043, -0.055, 15.956], [-11.89, -0.668, 16.016], [-6.601, -1.381, 16.264], [-13.077, -3.448, 16.056], [-3.801, -1.294, 15.672], [-10.304, -3.024, 15.667], [-6.778, 5.206, 15.72], [-13.187, 3.451, 15.691], [-7.923, 2.421, 15.642], [-2.571, 1.344, 15.602], [-14.344, 0.674, 15.634], [-9.145, -0.263, 15.653], [-1.387, 4.092, 15.646], [-3.45, 8.383, 13.874], [-8.168, -2.514, 13.874], [-4.629, 5.659, 13.874], [-11.117, 3.956, 13.874], [-5.809, 2.934, 13.874], [-0.5, 1.913, 13.874], [-12.296, 1.232, 13.874], [-6.988, 0.21, 13.874], [-13.476, -1.492, 13.874], [-4.221, 0.472, 13.49], [-10.709, -1.23, 13.49], [-5.401, -2.252, 13.49], [-11.888, -3.954, 13.49], [-8.35, 4.218, 13.49], [-3.041, 3.196, 13.49], [-14.837, 2.515, 13.49], [-9.529, 1.494, 13.49], [-1.862, 5.921, 13.49], [-2.181, 1.102, 11.652], [-8.668, -0.601, 11.652], [-5.13, 7.572, 11.652], [-9.848, -3.325, 11.652], [-6.309, 4.847, 11.652], [-1.001, 3.826, 11.652], [-12.797, 3.145, 11.652], [-7.489, 2.123, 11.652], [-13.976, 0.42, 11.652], [-4.722, 2.385, 11.273], [-11.209, 0.683, 11.273], [-5.901, -0.339, 11.273], [-12.389, -2.042, 11.273], [-7.081, -3.063, 11.273], [-3.542, 5.109, 11.273], [-13.568, -4.766, 11.273], [-10.03, 3.407, 11.273], [-2.362, 7.834, 11.273], [-2.681, 3.014, 9.433], [-9.169, 1.312, 9.433], [-3.861, 0.29, 9.433], [-10.348, -1.412, 9.433], [-6.81, 6.76, 9.433], [-1.502, 5.739, 9.433], [-11.528, -4.136, 9.433], [-7.989, 4.036, 9.433], [-14.477, 2.333, 9.433], [-5.222, 4.298, 9.054], [-11.71, 2.596, 9.054], [-6.402, 1.574, 9.054], [-12.889, -0.129, 9.054], [-7.581, -1.15, 9.054], [-4.042, 7.022, 9.054], [-14.069, -2.853, 9.054], [-10.53, 5.32, 9.054], [-1.093, 0.552, 9.054], [-3.182, 4.927, 7.328], [-9.669, 3.225, 7.328], [-4.361, 2.203, 7.328], [-10.849, 0.501, 7.328], [-5.541, -0.521, 7.328], [-2.002, 7.652, 7.328], [-12.028, -2.224, 7.328], [-8.49, 5.949, 7.328], [-13.208, -4.948, 7.328], [-5.722, 6.211, 6.958], [-12.21, 4.508, 6.958], [-6.902, 3.487, 6.958], [-13.39, 1.784, 6.958], [-8.082, 0.763, 6.958], [-2.774, -0.259, 6.958], [-14.569, -0.94, 6.958], [-9.261, -1.962, 6.958], [-1.594, 2.465, 6.958]]}}], "notes_on_the_results": {"notes": ["in the first cell, the atoms of the sheet's lowest plane lie from 1.99 to 2.62 Å over the contact's top plane, and the barriers are means over places that differ by up to 0.20 eV", "in the second cell, the atoms of the sheet's lowest plane lie from 1.96 to 2.62 Å over the contact's top plane, and the barriers are means over places that differ by up to 0.20 eV", "the sheet is chemically bound, by over 1 J/m², so mixed states may lie in its gap, and the barriers only say where the free sheet's edges would lie"]}, "run_times": ["starting structure from the learned potential PET-MAD, 2 runs (111 to 129 atoms): 101 to 118 s each on 16 vCPUs (AMD EPYC).", "r²SCAN+rVV10 relaxation in our DFT code, 2 runs (111 to 129 atoms): 1,900 to 2,198 s each on 60 vCPUs (Intel Xeon).", "r²SCAN+rVV10 single point in our DFT code, 2 runs (111 to 129 atoms): 277 to 357 s each on 60 vCPUs (AMD EPYC, Intel Xeon).", "r²SCAN+rVV10 single points on the whole and its two parts in our DFT code, 2 runs (111 to 129 atoms): 311 to 392 s each on 60 vCPUs (AMD EPYC, Intel Xeon)."]}